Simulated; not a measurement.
{"formula": "La2Mn2Si2C", "space_group": "C2/m", "property": "magnetic ordering temperature, exchange couplings and magnons", "method": {"name": "r²SCAN linear response, with a classical Monte Carlo", "program": "The DFT code and UppASD 6.0.2"}, "notes": ["The spins are turned slightly, with all the electrons free to relax, and the energy is mapped on E = −Σ J e·e over pairs of unit vectors, so a positive J favours parallel spins.", "The model leaves out anisotropy, which can hold a collinear order against a small gain.", "The Curie–Weiss temperature is much rougher than an ordering temperature, and can have the wrong sign where couplings compete.", "A coupling's neighbours are the number of such pairs that an atom of its first site has, on average.", "The remaining notes are on the crystal's structure and ground state.", "r²SCAN can give a metal moments that are too large, or that the real one lacks, and can choose the wrong order."], "caution": "Some of these results are doubtful; see the notes after them.", "structure": {"cell": {"a": 11.257, "b": 4.09, "c": 7.233, "beta": 126.89}, "sites": [["La", "4i", 0.4393, 0, 0.6982], ["Mn", "4i", 0.1923, 0, 0.081], ["Si", "4i", 0.171, 0, 0.724], ["C", "2a", 0, 0, 0]], "relaxed_in": "r²SCAN", "starting_structure": "a calculated one, made by putting other elements into a structure from the Materials Project or the Crystallography Open Database and relaxing it with the learned potential PET-OMat"}, "values": {"neel_temperature_K": null, "mean_field_temperature_K": null, "curie_weiss_temperature_K": 298, "model_keeps_the_order": false, "magnon_bandwidth_meV": null, "mean_spins_with_what_they_induce_μB": {"Mn": 2.59}, "chief_couplings": [{"pair": "Mn–Mn", "distance_Å": 3.01, "neighbours": 2, "spins": "opposed", "J_meV": -17.9}, {"pair": "Mn–Mn", "distance_Å": 3.74, "neighbours": 1, "spins": "parallel", "J_meV": 14.4}, {"pair": "Mn–Mn", "distance_Å": 4.09, "neighbours": 2, "spins": "parallel", "J_meV": 44.8}, {"pair": "Mn–Mn", "distance_Å": 5.86, "neighbours": 1, "spins": "parallel", "J_meV": 14.5}, {"pair": "Mn–Mn", "distance_Å": 5.99, "neighbours": 4, "spins": "opposed", "J_meV": 6.4}, {"pair": "Mn–Mn", "distance_Å": 6.27, "neighbours": 4, "spins": "opposed", "J_meV": -4.4}, {"pair": "Mn–Mn", "distance_Å": 6.76, "neighbours": 1, "spins": "parallel", "J_meV": -9.3}]}, "ground_state": {"method": "r²SCAN", "program": "dft", "energy_above_hull_meV_per_atom": 30, "magnetic_order": "antiferromagnetic"}, "notes_on_the_results": {"notes": ["With all its spins parallel, the crystal lies 143 meV per spin above this order in r²SCAN, which is far more than in the model. So its spins don't follow the model, and none of these values can be relied on.", "In this calculation it is a metal. The moment on C (0.25 μB) counts as induced, and not as a spin. Induced moments are by Hirshfeld's partitioning.", "All of one atom's couplings add up to: Mn +149 meV. In such a sum each counts as positive where it favours this order. The model fades them out between 12 and 24 Å, and each sum is of the faded ones, though the chief couplings are given whole. In the model, parallel spins lie 36 meV per spin above this order, with the structure held.", "Cooled in UppASD, the model ends in another collinear order, 28 meV per spin below this order. That gain is 27.3% of the cooled state's energy. In that state the Mn–Mn pairs at 5.99 Å that are opposed in this order have a mean cosine of +1.00, and the Mn–Mn pairs at 6.27 Å that are opposed in this order have a mean cosine of +1.00.", "In a classical Monte Carlo (UppASD) the cooled state orders at 615 K, against 791 K in mean field. Since that state isn't the collinear order that was calculated, neither of its temperatures is given as a value. Couplings from small turns may not hold so far from the calculated order, so they suggest only that turning some spins would lower it.", "The response is on a k-mesh of 360 points, with a smearing of 0.1 eV.", "A metal's distant couplings converge slowly. In our test on 142 metals of up to 16 atoms, by the force theorem, a k-mesh 1.5 times as fine, with the couplings faded out by 36 Å, changed the mean-field temperature by a median 1%. It changed those stiffnesses and magnon speeds that we would give as values by a median 3%, and one in ten by over 14%, and it reversed the order's stability against small turns in 9 of the metals."]}, "run_times": {"this_property": ["r²SCAN single point (14 atoms, 60 k-points, spin-polarised, light settings): 15 s on 4 vCPUs (AMD EPYC).", "r²SCAN single point with exchange couplings (14 atoms, 360 k-points, spin-polarised): 11 min on 16 vCPUs (Intel Xeon).", "UppASD, classical Heisenberg Monte Carlo temperature scan with the model's ground state (4 spins and 1,760 couplings per cell, supercells of some thousands of spins): 19 min on 2 vCPUs (AMD EPYC).", "Together these used 3.5 vCPU-hours."]}}